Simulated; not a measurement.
{"formula": "CoPdO2", "space_group": "R-3m", "property": "shifts of the vibrations at Γ with pressure", "method": {"name": "harmonic modes at Γ, from force constants by perturbation theory in r²SCAN+U, in cells with 2% less and more volume, with the shape and atoms relaxed", "program": "The DFT code, with our own scripts for the modes and their slopes", "known_error": "In our only test on a metal, Sb, the slope was nearly twice the measured one, while in 14 insulators without moments, half of 62 measured slopes, all under 10 cm⁻¹ per GPa, were met within 0.4."}, "notes": ["A Grüneisen parameter is −d ln ν/d ln V, and a slope is that times the frequency over the bulk modulus, both at zero pressure and 0 K.", "In our tests, two codes' Grüneisen parameters differed by up to 0.15 for lines above 170 cm⁻¹, and mostly by up to 0.4 for those from 90 to 150, and none under 90 was compared. For a line near 90 cm⁻¹ that pressure softens fast, they were −5.9 and −4.4.", "The k-points can move a metal's low modes far: in our tests a denser mesh raised one by half in one metal, and made a large imaginary one real in another."], "caution": "Some of these results are doubtful; see the notes after them.", "values": {"highest_mode_slope_cm-1_per_GPa": 4.3, "highest_mode_gruneisen_parameter": 1.3, "least_gruneisen_parameter_of_modes_from_50_cm-1": 0.4, "modes": [{"frequency_cm-1": 164, "symmetry": "Eu", "allowed_in": "infrared", "gruneisen_parameter": 0.4, "slope_cm-1_per_GPa": 0.3, "kinetic_energy_and_motion": "Pd 46%, Co 42%"}, {"frequency_cm-1": 320, "symmetry": "A2u", "allowed_in": "infrared", "gruneisen_parameter": 1.63, "slope_cm-1_per_GPa": 2.4, "kinetic_energy_and_motion": "Co 51%, Pd 44%"}, {"frequency_cm-1": 532, "symmetry": "Eg", "allowed_in": "Raman", "gruneisen_parameter": 1.08, "slope_cm-1_per_GPa": 2.6, "kinetic_energy_and_motion": "O 100%; stretches Co–O"}, {"frequency_cm-1": 655, "symmetry": "Eu", "allowed_in": "infrared", "gruneisen_parameter": 1.32, "slope_cm-1_per_GPa": 3.9, "kinetic_energy_and_motion": "O 72%, Co 28%; stretches Co–O"}, {"frequency_cm-1": 719, "symmetry": "A1g", "allowed_in": "Raman", "gruneisen_parameter": 1.29, "slope_cm-1_per_GPa": 4.2, "kinetic_energy_and_motion": "O 100%; stretches Pd–O and Co–O"}, {"frequency_cm-1": 733, "symmetry": "A2u", "allowed_in": "infrared", "gruneisen_parameter": 1.3, "slope_cm-1_per_GPa": 4.3, "kinetic_energy_and_motion": "O 78%, Co 19%; stretches Co–O and Pd–O"}], "bulk_modulus_GPa": 220, "percent_change_of_axes_for_1_percent_of_volume": {"a": 0.41, "c": 0.18}}, "measured": ["The measured highest infrared-active phonon that isn't an LO mode is 730 cm⁻¹, by polarised infrared reflectance, on a single crystal (Seo et al., arXiv:2304.04432, 2023).", "A measured frequency includes anharmonicity, which a harmonic one leaves out, and a mode that the measurement doesn't see can lie higher.", "Measured: bulk modulus 224 GPa (3-layer polytype, powder, high-pressure XRD to 10 GPa).", "Measured: bulk modulus 224 GPa (delafossite, 3rd-order Birch-Murnaghan fit, high-pressure XRD)."], "structure": {"cell": {"a": 2.829, "c": 17.763}, "sites": [["Co", "3a", 0, 0, 0], ["Pd", "3b", 0, 0, 0.5], ["O", "6c", 0, 0, 0.3877]], "relaxed_in": "r²SCAN+U (U = 2.3 eV on Co)", "starting_structure": "a calculated one from the Materials Project"}, "ground_state": {"method": "r²SCAN+U", "program": "dft", "energy_above_hull_meV_per_atom": 0, "magnetic_order": "none"}, "notes_on_the_results": {"notes": ["If it's really a metal, free electrons largely hide the infrared lines.", "A separate calculation of its harmonic spectrum, by frozen waves, found no imaginary mode at its own wavevectors.", "The remaining notes are on the crystal's structure and ground state.", "The crystal comes out as a metal with its U, which suits insulators: a U favours moments, and an order of charges or orbitals that would open a gap can be missed."]}, "run_times": {"this_property": ["r²SCAN+U relaxation in a fixed cell, 5 runs (4 atoms, 5,776 k-points): from 16 s (1 step) to 30 s (3 steps) on 16 vCPUs, summing to 1.7 min.", "r²SCAN+U DFPT Γ-point phonons with their ground state, 3 runs (4 atoms, 6,125 k-points): 9.2 to 11 min each on 16 vCPUs (AMD EPYC), summing to 31 min.", "Together these used 8.7 vCPU-hours."]}}